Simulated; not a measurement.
{"formula": "CaSeO3", "space_group": "P2_1", "property": "effective masses", "method": {"name": "r²SCAN without spin–orbit coupling or phonons, as the bare bands' conductivity masses, averaged over each edge's carriers at 300 K", "program": "The DFT code and BoltzTraP2 26.3.1"}, "notes": ["A carrier's mass is the harmonic mean over directions.", "The distance to the next band is the least at one k-point, among the states within 0.1 eV of the edge.", "A density-of-states mass gives the effective density of states at 300 K, and can lie under the conductivity mass where a band isn't parabolic.", "Coordinates of k are in the reciprocal axes of the conventional cell.", "The remaining notes are on the crystal's structure and ground state.", "The gap in r²SCAN is typically 20 to 30% too narrow, by our tests."], "caution": "Some of these results are doubtful; see the notes after them.", "values": {"electron_mass_mₑ": 3.7, "electron_masses_by_direction_mₑ": {"along a": 1.8, "along b": 4.7, "normal to the ab plane": 29}, "electron_density_of_states_mass_mₑ": 6.6, "effective_density_of_conduction_states_at_300_K_per_cm3": 4.2e+20, "conduction_bottom_at": "zone-boundary point k = (0.5, 0.5, −0.5)", "distance_to_the_next_conduction_band_eV": 0.0, "hole_mass_mₑ": 4.3, "hole_masses_by_direction_mₑ": {"at 7° from a": 3.2, "along b": 4.1, "at 7° from the normal to the ab plane": 7.4}, "hole_density_of_states_mass_mₑ": 3.4, "effective_density_of_valence_states_at_300_K_per_cm3": 1.5e+20, "valence_top_at": "Γ", "distance_to_the_next_valence_band_eV": 0.19}, "structure": {"cell": {"a": 8.577, "b": 5.586, "c": 11.194, "beta": 110.32}, "sites": [["Ca", "2a", 0.0029, 0, 0.1363], ["Ca", "2a", 0.0215, 0.051, 0.614], ["Ca", "2a", 0.2971, 0.0109, 0.9523], ["Se", "2a", 0.2277, 0.5137, 0.1637], ["Se", "2a", 0.2843, 0.0666, 0.4697], ["Se", "2a", 0.3206, 0.5651, 0.7674], ["O", "2a", 0.0564, 0.5747, 0.2012], ["O", "2a", 0.1604, 0.2817, 0.0579], ["O", "2a", 0.1643, 0.7565, 0.7657], ["O", "2a", 0.1661, 0.8385, 0.4928], ["O", "2a", 0.1779, 0.2916, 0.5104], ["O", "2a", 0.1987, 0.7396, 0.0552], ["O", "2a", 0.2285, 0.0867, 0.3106], ["O", "2a", 0.2318, 0.3095, 0.7995], ["O", "2a", 0.4565, 0.653, 0.9119]], "relaxed_in": "r²SCAN", "starting_structure": "a calculated one from the Alexandria database"}, "ground_state": {"method": "r²SCAN", "program": "dft", "energy_above_hull_meV_per_atom": 14, "magnetic_order": "none"}, "notes_on_the_results": {"notes": ["Two bands meet at the conduction bottom, to within 5 meV.", "The remaining notes are on the crystal's structure and ground state.", "The crystal lies 14 meV per atom above another structure of this formula, one from the Materials Project in space group P2_1/c."], "on_the_method": {"known_error": "We have no test on bands as narrow as its electrons' and holes', whose masses depend strongly on the functional, and whose real carriers often hop as small polarons."}}, "run_times": {"this_property": ["r²SCAN single point with band energies, 5 runs (30 atoms, 24 k-points): from 24 s (bands at 39 k-points) to 2.7 min (bands at 262 k-points) on 16 vCPUs (AMD EPYC), summing to 7.8 min.", "BoltzTraP2, band interpolation and Boltzmann transport (30 atoms, 9 bands, 379 irreducible k-points): 7 s on 4 vCPUs (AMD EPYC).", "Together these used 2.1 vCPU-hours."]}}